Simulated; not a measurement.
{"material": "amorphous Ti₀.₆Si₀.₄O₂ on 4H-SiC", "family": "amorphous insulators on GaN and silicon carbide", "design": {"channel": "4H-SiC", "host": "Ti", "guest": "Si", "share": 0.4, "nitrogen": 0}, "what": "one periodic stack of amorphous Ti₀.₆Si₀.₄O₂ and 4H-SiC(0001), with two interfaces", "formula": "Ti21C120H24O82Si134", "method": "Quenched from the melt with the learned potential PET-MAD, and partly relaxed in r²SCAN with the channel's inner planes held. The barriers use this stack's line-up, HSE06 edges for the channel, and dielectric-dependent PBE0 edges for the vibrating glass. The channel is two mirrored halves, whose backs are capped with hydrogen and face each other across a gap.", "check_against_measurements": {"summary": "Barriers for holes were compared with 18 photoemission values from three groups, mostly of simple oxides on GaN. A change of insulator within one group's values was 0.63 eV off, against 1.03 eV for predicting no change, but among the metal oxides alone it was hardly better than predicting no change. Barriers for electrons failed the same check (1.6 eV off, no better than no change), and oxynitrides, the interface's own dipole and the other properties are unchecked.", "properties": {"barrier for holes": {"bar": "missed, with an error in a change of 0.63 eV, where 0.5 was allowed and predicting no change gives 1.03", "least_change_taken_as_resolved": "0.65 eV"}}, "failed": {"barrier for electrons": "an error in a change of 1.63 eV, against a bar of 0.50 and 1.60 for predicting no change"}}, "caveats": ["The hybrid's gaps of these glasses can miss those of real films by about 2 eV either way. Silica's is 9.9 eV against a measured 8.9 (Afanas'ev and Stesmans, 2000), and MgO's barriers on GaN are 2.3 eV for holes and 0.1 for electrons, against a measured 1.2 and 2.8 (Supardan and colleagues, 2019)."], "caution": "Some of these results are doubtful; see the notes after them.", "quench_ps": 13.8, "barriers_ev": {"electrons": 0.377, "holes": 2.605}, "r2scan_gap_at_one_k_point_ev": 1.912, "largest_force_left_ev_angstrom": 0.068, "structure_from_learned_potential": {"lattice_angstrom": [[9.228, 5.328, 0.0], [-9.228, 5.328, 0.0], [0.0, 0.0, 45.212]], "sites_fractional": [["Si", 0.996, 0.4988, 0.6001], ["Si", 0.1631, 0.8368, 0.6088], ["Si", 0.9953, 0.001, 0.6061], ["Si", 0.1636, 0.3341, 0.6046], ["Si", 0.3349, 0.6661, 0.6056], ["Si", 0.33, 0.167, 0.6054], ["Si", 0.4886, 0.4964, 0.6082], ["Si", 0.6615, 0.832, 0.6065], ["Si", 0.4956, 0.9948, 0.6062], ["Si", 0.6555, 0.325, 0.6059], ["Si", 0.8288, 0.6716, 0.608], ["Si", 0.8233, 0.1648, 0.6066], ["C", 0.1646, 0.6679, 0.5939], ["C", 0.3298, 0.9979, 0.5928], ["C", 0.1618, 0.1655, 0.5919], ["C", 0.3289, 0.4998, 0.5909], ["C", 0.4976, 0.8316, 0.5913], ["C", 0.4966, 0.3348, 0.5922], ["C", 0.6607, 0.664, 0.5933], ["C", 0.8284, 0.0007, 0.5926], ["C", 0.6599, 0.1631, 0.5913], ["C", 0.8278, 0.5001, 0.5945], ["C", 0.9971, 0.8334, 0.5929], ["C", 0.9926, 0.3306, 0.5919], ["Si", 0.1669, 0.6675, 0.5504], ["Si", 0.3326, 0.9996, 0.5509], ["Si", 0.166, 0.1662, 0.5504], ["Si", 0.3337, 0.5003, 0.5501], ["Si", 0.5003, 0.833, 0.5502], ["Si", 0.4993, 0.3337, 0.5507], ["Si", 0.6653, 0.6662, 0.5512], ["Si", 0.8321, 0.9999, 0.5507], ["Si", 0.6648, 0.1652, 0.5502], ["Si", 0.8318, 0.5003, 0.5506], ["Si", 0.9997, 0.8338, 0.551], ["Si", 0.9986, 0.3325, 0.5497], ["C", 0.1667, 0.5, 0.5366], ["C", 0.3333, 0.8333, 0.5366], ["C", 0.1667, 1.0, 0.5366], ["C", 0.3333, 0.3333, 0.5366], ["C", 0.5, 0.6667, 0.5366], ["C", 0.5, 0.1667, 0.5366], ["C", 0.6667, 0.5, 0.5366], ["C", 0.8333, 0.8333, 0.5366], ["C", 0.6667, 1.0, 0.5366], ["C", 0.8333, 0.3333, 0.5366], ["C", 0.0, 0.6667, 0.5366], ["C", 0.0, 0.1667, 0.5366], ["Si", 0.1667, 0.5, 0.4947], ["Si", 0.3333, 0.8333, 0.4947], ["Si", 0.1667, 1.0, 0.4947], ["Si", 0.3333, 0.3333, 0.4947], ["Si", 0.5, 0.6667, 0.4947], ["Si", 0.5, 0.1667, 0.4947], ["Si", 0.6667, 0.5, 0.4947], ["Si", 0.8333, 0.8333, 0.4947], ["Si", 0.6667, 1.0, 0.4947], ["Si", 0.8333, 0.3333, 0.4947], ["Si", 0.0, 0.6667, 0.4947], ["Si", 0.0, 0.1667, 0.4947], ["C", 0.1667, 0.6667, 0.4808], ["C", 0.3333, 0.0, 0.4808], ["C", 0.1667, 0.1667, 0.4808], ["C", 0.3333, 0.5, 0.4808], ["C", 0.5, 0.8333, 0.4808], ["C", 0.5, 0.3333, 0.4808], ["C", 0.6667, 0.6667, 0.4808], ["C", 0.8333, 0.0, 0.4808], ["C", 0.6667, 0.1667, 0.4808], ["C", 0.8333, 0.5, 0.4808], ["C", 0.0, 0.8333, 0.4808], ["C", 0.0, 0.3333, 0.4808], ["Si", 0.1667, 0.6667, 0.439], ["Si", 0.3333, 0.0, 0.439], ["Si", 0.1667, 0.1667, 0.439], ["Si", 0.3333, 0.5, 0.439], ["Si", 0.5, 0.8333, 0.439], ["Si", 0.5, 0.3333, 0.439], ["Si", 0.6667, 0.6667, 0.439], ["Si", 0.8333, 0.0, 0.439], ["Si", 0.6667, 0.1667, 0.439], ["Si", 0.8333, 0.5, 0.439], ["Si", 0.0, 0.8333, 0.439], ["Si", 0.0, 0.3333, 0.439], ["C", 1.0, 0.5, 0.4253], ["C", 0.1667, 0.8333, 0.4253], ["C", 0.0, 0.0, 0.4253], ["C", 0.1667, 0.3333, 0.4253], ["C", 0.3333, 0.6667, 0.4253], ["C", 0.3333, 0.1667, 0.4253], ["C", 0.5, 0.5, 0.4253], ["C", 0.6667, 0.8333, 0.4253], ["C", 0.5, 1.0, 0.4253], ["C", 0.6667, 0.3333, 0.4253], ["C", 0.8333, 0.6667, 0.4253], ["C", 0.8333, 0.1667, 0.4253], ["Si", 1.0, 0.5, 0.3834], ["Si", 0.1667, 0.8333, 0.3834], ["Si", 0.0, 0.0, 0.3834], ["Si", 0.1667, 0.3333, 0.3834], ["Si", 0.3333, 0.6667, 0.3834], ["Si", 0.3333, 0.1667, 0.3834], ["Si", 0.5, 0.5, 0.3834], ["Si", 0.6667, 0.8333, 0.3834], ["Si", 0.5, 1.0, 0.3834], ["Si", 0.6667, 0.3333, 0.3834], ["Si", 0.8333, 0.6667, 0.3834], ["Si", 0.8333, 0.1667, 0.3834], ["C", 0.1667, 0.6667, 0.3694], ["C", 0.3333, 0.0, 0.3694], ["C", 0.1667, 0.1667, 0.3694], ["C", 0.3333, 0.5, 0.3694], ["C", 0.5, 0.8333, 0.3694], ["C", 0.5, 0.3333, 0.3694], ["C", 0.6667, 0.6667, 0.3694], ["C", 0.8333, 0.0, 0.3694], ["C", 0.6667, 0.1667, 0.3694], ["C", 0.8333, 0.5, 0.3694], ["C", 0.0, 0.8333, 0.3694], ["C", 0.0, 0.3333, 0.3694], ["H", 0.1667, 0.6667, 0.3458], ["H", 0.3333, 0.0, 0.3458], ["H", 0.1667, 0.1667, 0.3458], ["H", 0.3333, 0.5, 0.3458], ["H", 0.5, 0.8333, 0.3458], ["H", 0.5, 0.3333, 0.3458], ["H", 0.6667, 0.6667, 0.3458], ["H", 0.8333, 0.0, 0.3458], ["H", 0.6667, 0.1667, 0.3458], ["H", 0.8333, 0.5, 0.3458], ["H", 0.0, 0.8333, 0.3458], ["H", 0.0, 0.3333, 0.3458], ["Si", 0.0026, 0.5054, 0.0004], ["Si", 0.1697, 0.8418, 0.0014], ["Si", 0.0013, 0.0033, 0.0008], ["Si", 0.1647, 0.3328, 0.9978], ["Si", 0.3363, 0.6764, 0.9943], ["Si", 0.3377, 0.1731, 0.0012], ["Si", 0.5048, 0.5058, 0.9996], ["Si", 0.6707, 0.8395, 0.0008], ["Si", 0.5026, 0.0079, 0.0009], ["Si", 0.6717, 0.3378, 0.0006], ["Si", 0.8364, 0.672, 0.0009], ["Si", 0.8345, 0.1708, 0.0], ["C", 0.1715, 0.6724, 0.0121], ["C", 0.336, 0.0058, 0.0156], ["C", 0.1683, 0.171, 0.0136], ["C", 0.3333, 0.5052, 0.0102], ["C", 0.5002, 0.8362, 0.0121], ["C", 0.5048, 0.34, 0.0138], ["C", 0.6685, 0.6709, 0.0144], ["C", 0.8357, 0.0057, 0.0144], ["C", 0.6695, 0.1709, 0.0147], ["C", 0.8366, 0.5056, 0.0144], ["C", 0.0018, 0.8374, 0.0148], ["C", 0.0027, 0.3372, 0.0136], ["Si", 0.1684, 0.6676, 0.0549], ["Si", 0.3338, 0.001, 0.0563], ["Si", 0.1666, 0.1676, 0.0555], ["Si", 0.3328, 0.5015, 0.0542], ["Si", 0.499, 0.8328, 0.0549], ["Si", 0.5011, 0.3346, 0.0557], ["Si", 0.6669, 0.6671, 0.0559], ["Si", 0.8337, 0.0011, 0.0559], ["Si", 0.6672, 0.1672, 0.0559], ["Si", 0.8339, 0.5009, 0.0559], ["Si", 0.0003, 0.834, 0.0561], ["Si", 0.0006, 0.3337, 0.0554], ["C", 0.1667, 0.5, 0.0695], ["C", 0.3333, 0.8333, 0.0695], ["C", 0.1667, 1.0, 0.0695], ["C", 0.3333, 0.3333, 0.0695], ["C", 0.5, 0.6667, 0.0695], ["C", 0.5, 0.1667, 0.0695], ["C", 0.6667, 0.5, 0.0695], ["C", 0.8333, 0.8333, 0.0695], ["C", 0.6667, 1.0, 0.0695], ["C", 0.8333, 0.3333, 0.0695], ["C", 0.0, 0.6667, 0.0695], ["C", 0.0, 0.1667, 0.0695], ["Si", 0.1667, 0.5, 0.1114], ["Si", 0.3333, 0.8333, 0.1114], ["Si", 0.1667, 1.0, 0.1114], ["Si", 0.3333, 0.3333, 0.1114], ["Si", 0.5, 0.6667, 0.1114], ["Si", 0.5, 0.1667, 0.1114], ["Si", 0.6667, 0.5, 0.1114], ["Si", 0.8333, 0.8333, 0.1114], ["Si", 0.6667, 1.0, 0.1114], ["Si", 0.8333, 0.3333, 0.1114], ["Si", 0.0, 0.6667, 0.1114], ["Si", 0.0, 0.1667, 0.1114], ["C", 0.1667, 0.6667, 0.1253], ["C", 0.3333, 0.0, 0.1253], ["C", 0.1667, 0.1667, 0.1253], ["C", 0.3333, 0.5, 0.1253], ["C", 0.5, 0.8333, 0.1253], ["C", 0.5, 0.3333, 0.1253], ["C", 0.6667, 0.6667, 0.1253], ["C", 0.8333, 0.0, 0.1253], ["C", 0.6667, 0.1667, 0.1253], ["C", 0.8333, 0.5, 0.1253], ["C", 0.0, 0.8333, 0.1253], ["C", 0.0, 0.3333, 0.1253], ["Si", 0.1667, 0.6667, 0.1671], ["Si", 0.3333, 0.0, 0.1671], ["Si", 0.1667, 0.1667, 0.1671], ["Si", 0.3333, 0.5, 0.1671], ["Si", 0.5, 0.8333, 0.1671], ["Si", 0.5, 0.3333, 0.1671], ["Si", 0.6667, 0.6667, 0.1671], ["Si", 0.8333, 0.0, 0.1671], ["Si", 0.6667, 0.1667, 0.1671], ["Si", 0.8333, 0.5, 0.1671], ["Si", 0.0, 0.8333, 0.1671], ["Si", 0.0, 0.3333, 0.1671], ["C", 1.0, 0.5, 0.1809], ["C", 0.1667, 0.8333, 0.1809], ["C", 0.0, 0.0, 0.1809], ["C", 0.1667, 0.3333, 0.1809], ["C", 0.3333, 0.6667, 0.1809], ["C", 0.3333, 0.1667, 0.1809], ["C", 0.5, 0.5, 0.1809], ["C", 0.6667, 0.8333, 0.1809], ["C", 0.5, 1.0, 0.1809], ["C", 0.6667, 0.3333, 0.1809], ["C", 0.8333, 0.6667, 0.1809], ["C", 0.8333, 0.1667, 0.1809], ["Si", 1.0, 0.5, 0.2228], ["Si", 0.1667, 0.8333, 0.2228], ["Si", 0.0, 0.0, 0.2228], ["Si", 0.1667, 0.3333, 0.2228], ["Si", 0.3333, 0.6667, 0.2228], ["Si", 0.3333, 0.1667, 0.2228], ["Si", 0.5, 0.5, 0.2228], ["Si", 0.6667, 0.8333, 0.2228], ["Si", 0.5, 1.0, 0.2228], ["Si", 0.6667, 0.3333, 0.2228], ["Si", 0.8333, 0.6667, 0.2228], ["Si", 0.8333, 0.1667, 0.2228], ["C", 0.1667, 0.6667, 0.2367], ["C", 0.3333, 0.0, 0.2367], ["C", 0.1667, 0.1667, 0.2367], ["C", 0.3333, 0.5, 0.2367], ["C", 0.5, 0.8333, 0.2367], ["C", 0.5, 0.3333, 0.2367], ["C", 0.6667, 0.6667, 0.2367], ["C", 0.8333, 0.0, 0.2367], ["C", 0.6667, 0.1667, 0.2367], ["C", 0.8333, 0.5, 0.2367], ["C", 0.0, 0.8333, 0.2367], ["C", 0.0, 0.3333, 0.2367], ["H", 0.1667, 0.6667, 0.2604], ["H", 0.3333, 0.0, 0.2604], ["H", 0.1667, 0.1667, 0.2604], ["H", 0.3333, 0.5, 0.2604], ["H", 0.5, 0.8333, 0.2604], ["H", 0.5, 0.3333, 0.2604], ["H", 0.6667, 0.6667, 0.2604], ["H", 0.8333, 0.0, 0.2604], ["H", 0.6667, 0.1667, 0.2604], ["H", 0.8333, 0.5, 0.2604], ["H", 0.0, 0.8333, 0.2604], ["H", 0.0, 0.3333, 0.2604], ["Si", 0.7498, 0.2652, 0.6624], ["O", 0.8425, 0.279, 0.7795], ["O", 0.9074, 0.194, 0.8457], ["O", 0.4897, 0.2765, 0.6986], ["Si", 0.1045, 0.0373, 0.8979], ["O", 0.5191, 0.578, 0.7438], ["O", 0.4915, 0.2479, 0.7948], ["Ti", 0.864, 0.5572, 0.8508], ["Si", 0.6606, 0.7032, 0.7593], ["O", 0.6866, 0.373, 0.7446], ["O", 0.9855, 0.9899, 0.9648], ["O", 0.2641, 0.2361, 0.7658], ["O", 0.1557, 0.345, 0.6394], ["O", 0.4136, 0.6279, 0.6956], ["O", 0.4015, 0.1006, 0.7469], ["O", 0.4221, 0.4295, 0.825], ["Ti", 0.3216, 0.2128, 0.6792], ["O", 0.3397, 0.8922, 0.9172], ["O", 0.9966, 0.1605, 0.754], ["O", 0.4938, 0.0173, 0.9652], ["O", 0.032, 0.3669, 0.9139], ["O", 0.61, 0.9054, 0.6979], ["O", 0.3311, 0.1724, 0.6405], ["O", 0.9752, 0.9913, 0.6421], ["O", 0.7052, 0.8707, 0.7498], ["O", 0.1115, 0.1892, 0.904], ["Ti", 0.8065, 0.1053, 0.7705], ["O", 0.9949, 0.5001, 0.9642], ["Ti", 0.0972, 0.3, 0.8332], ["O", 0.652, 0.956, 0.8617], ["O", 0.4563, 0.7542, 0.8977], ["O", 0.6802, 0.1917, 0.6932], ["O", 0.1808, 0.6305, 0.9037], ["Ti", 0.8293, 0.848, 0.6635], ["Ti", 0.5298, 0.3378, 0.8293], ["O", 0.9578, 0.8955, 0.788], ["Si", 0.3443, 0.1451, 0.7757], ["O", 0.3173, 0.4553, 0.9175], ["Ti", 0.3354, 0.0126, 0.9473], ["O", 0.7542, 0.0102, 0.8055], ["O", 0.3512, 0.6745, 0.6414], ["Si", 0.6342, 0.3272, 0.8959], ["O", 0.151, 0.5201, 0.6812], ["Si", 0.1592, 0.3053, 0.7636], ["O", 0.4334, 0.719, 0.8378], ["O", 0.4085, 0.1864, 0.8523], ["O", 0.9784, 0.7413, 0.8286], ["Si", 0.48, 0.8344, 0.8651], ["O", 0.6874, 0.8448, 0.9648], ["O", 0.6949, 0.3418, 0.9649], ["Si", 0.7953, 0.0231, 0.8406], ["Si", 0.3842, 0.595, 0.7307], ["Si", 0.3286, 0.7375, 0.9214], ["O", 0.9412, 0.9163, 0.9081], ["Ti", 0.5247, 0.6223, 0.8272], ["O", 0.0202, 0.6721, 0.6941], ["Ti", 0.512, 0.5385, 0.9245], ["O", 0.8675, 0.6613, 0.8822], ["O", 0.6361, 0.0584, 0.7466], ["O", 0.8344, 0.1836, 0.9637], ["O", 0.6315, 0.6499, 0.8586], ["O", 0.3401, 0.8595, 0.6916], ["Si", 0.0073, 0.5154, 0.6915], ["O", 0.6453, 0.2997, 0.6413], ["Ti", 0.3538, 0.0405, 0.8791], ["Ti", 0.8681, 0.6832, 0.7938], ["O", 0.6528, 0.6919, 0.7949], ["O", 0.8394, 0.6894, 0.9646], ["Ti", 0.9588, 0.9023, 0.7406], ["O", 0.4987, 0.9727, 0.6418], ["O", 0.7893, 0.3731, 0.9097], ["O", 0.958, 0.4347, 0.7235], ["O", 0.6656, 0.8355, 0.6432], ["O", 0.1607, 0.8358, 0.6444], ["Ti", 0.5684, 0.2095, 0.7241], ["O", 0.5234, 0.1574, 0.9006], ["O", 0.2374, 0.4551, 0.7433], ["O", 0.8885, 0.4263, 0.6658], ["O", 0.1233, 0.1511, 0.827], ["O", 0.5608, 0.4184, 0.9085], ["O", 0.34, 0.6912, 0.9563], ["O", 0.2478, 0.0588, 0.9143], ["O", 0.8092, 0.1752, 0.6423], ["Ti", 0.8333, 0.836, 0.9458], ["O", 0.9831, 0.4935, 0.862], ["Ti", 0.848, 0.345, 0.9454], ["O", 0.6828, 0.7212, 0.9151], ["Ti", 0.4642, 0.8302, 0.6699], ["O", 0.0978, 0.8806, 0.7343], ["O", 0.1483, 0.3129, 0.9614], ["Ti", 0.1693, 0.8538, 0.6863], ["O", 0.5166, 0.5156, 0.9634], ["O", 0.1815, 0.8626, 0.9655], ["O", 0.8798, 0.8798, 0.7017], ["O", 0.4269, 0.7588, 0.7436], ["O", 0.6771, 0.3781, 0.8612], ["Si", 0.5801, 0.8979, 0.7327], ["Ti", 0.0827, 0.964, 0.8216], ["O", 0.8673, 0.9227, 0.8489], ["Ti", 0.8678, 0.4334, 0.7566], ["O", 0.1409, 0.9843, 0.8665], ["Si", 0.0935, 0.4827, 0.8852], ["O", 0.4552, 0.4867, 0.6431], ["O", 0.9625, 0.6033, 0.7764], ["O", 0.8063, 0.6992, 0.7512], ["O", 0.7385, 0.5132, 0.8157], ["O", 0.1912, 0.033, 0.6896], ["O", 0.1298, 0.3639, 0.7949], ["O", 0.1824, 0.433, 0.8635], ["O", 0.3839, 0.9101, 0.8594], ["Si", 0.1557, 0.3259, 0.9257], ["O", 0.2606, 0.3332, 0.6915], ["Ti", 0.2871, 0.4771, 0.6671], ["Ti", 0.7931, 0.7771, 0.88], ["O", 0.3444, 0.1743, 0.9655], ["O", 0.8281, 0.6942, 0.644], ["O", 0.2379, 0.0135, 0.7983]]}, "structure_after_r2scan": {"lattice_angstrom": [[9.228, 5.328, 0.0], [-9.228, 5.328, 0.0], [0.0, 0.0, 45.212]], "sites_fractional": [["Si", 0.9978, 0.4974, 0.6005], ["Si", 0.1642, 0.8326, 0.6078], ["Si", 0.9965, 0.9995, 0.6067], ["Si", 0.1646, 0.3358, 0.6051], ["Si", 0.3372, 0.6653, 0.6058], ["Si", 0.3317, 0.1649, 0.6058], ["Si", 0.4909, 0.4949, 0.6076], ["Si", 0.6639, 0.8318, 0.606], ["Si", 0.4981, 0.9969, 0.6051], ["Si", 0.6605, 0.326, 0.6065], ["Si", 0.83, 0.6705, 0.608], ["Si", 0.8259, 0.1631, 0.6057], ["C", 0.1665, 0.6655, 0.5935], ["C", 0.3303, 0.9966, 0.5925], ["C", 0.1638, 0.166, 0.5929], ["C", 0.3311, 0.4995, 0.5909], ["C", 0.4991, 0.8318, 0.5913], ["C", 0.499, 0.3327, 0.5927], ["C", 0.6621, 0.6633, 0.5932], ["C", 0.8308, 0.9994, 0.5923], ["C", 0.6626, 0.1641, 0.5911], ["C", 0.8301, 0.5002, 0.5944], ["C", 0.9986, 0.8327, 0.5931], ["C", 0.9938, 0.3297, 0.5915], ["Si", 0.1672, 0.6666, 0.5503], ["Si", 0.3326, 0.9994, 0.5507], ["Si", 0.1662, 0.1663, 0.5509], ["Si", 0.3338, 0.5003, 0.5502], ["Si", 0.5003, 0.8328, 0.5502], ["Si", 0.4998, 0.3332, 0.5509], ["Si", 0.6655, 0.666, 0.5512], ["Si", 0.8326, 0.9997, 0.5506], ["Si", 0.6653, 0.1656, 0.5501], ["Si", 0.8323, 0.5002, 0.5505], ["Si", 0.9998, 0.8337, 0.5511], ["Si", 0.9988, 0.3324, 0.5496], ["C", 0.1667, 0.5, 0.5366], ["C", 0.3333, 0.8333, 0.5366], ["C", 0.1667, 1.0, 0.5366], ["C", 0.3333, 0.3333, 0.5366], ["C", 0.5, 0.6667, 0.5366], ["C", 0.5, 0.1667, 0.5366], ["C", 0.6667, 0.5, 0.5366], ["C", 0.8333, 0.8333, 0.5366], ["C", 0.6667, 1.0, 0.5366], ["C", 0.8333, 0.3333, 0.5366], ["C", 0.0, 0.6667, 0.5366], ["C", 0.0, 0.1667, 0.5366], ["Si", 0.1667, 0.5, 0.4947], ["Si", 0.3333, 0.8333, 0.4947], ["Si", 0.1667, 1.0, 0.4947], ["Si", 0.3333, 0.3333, 0.4947], ["Si", 0.5, 0.6667, 0.4947], ["Si", 0.5, 0.1667, 0.4947], ["Si", 0.6667, 0.5, 0.4947], ["Si", 0.8333, 0.8333, 0.4947], ["Si", 0.6667, 1.0, 0.4947], ["Si", 0.8333, 0.3333, 0.4947], ["Si", 0.0, 0.6667, 0.4947], ["Si", 0.0, 0.1667, 0.4947], ["C", 0.1667, 0.6667, 0.4808], ["C", 0.3333, 0.0, 0.4808], ["C", 0.1667, 0.1667, 0.4808], ["C", 0.3333, 0.5, 0.4808], ["C", 0.5, 0.8333, 0.4808], ["C", 0.5, 0.3333, 0.4808], ["C", 0.6667, 0.6667, 0.4808], ["C", 0.8333, 0.0, 0.4808], ["C", 0.6667, 0.1667, 0.4808], ["C", 0.8333, 0.5, 0.4808], ["C", 0.0, 0.8333, 0.4808], ["C", 0.0, 0.3333, 0.4808], ["Si", 0.1667, 0.6667, 0.439], ["Si", 0.3333, 0.0, 0.439], ["Si", 0.1667, 0.1667, 0.439], ["Si", 0.3333, 0.5, 0.439], ["Si", 0.5, 0.8333, 0.439], ["Si", 0.5, 0.3333, 0.439], ["Si", 0.6667, 0.6667, 0.439], ["Si", 0.8333, 0.0, 0.439], ["Si", 0.6667, 0.1667, 0.439], ["Si", 0.8333, 0.5, 0.439], ["Si", 0.0, 0.8333, 0.439], ["Si", 0.0, 0.3333, 0.439], ["C", 1.0, 0.5, 0.4253], ["C", 0.1667, 0.8333, 0.4253], ["C", 0.0, 0.0, 0.4253], ["C", 0.1667, 0.3333, 0.4253], ["C", 0.3333, 0.6667, 0.4253], ["C", 0.3333, 0.1667, 0.4253], ["C", 0.5, 0.5, 0.4253], ["C", 0.6667, 0.8333, 0.4253], ["C", 0.5, 1.0, 0.4253], ["C", 0.6667, 0.3333, 0.4253], ["C", 0.8333, 0.6667, 0.4253], ["C", 0.8333, 0.1667, 0.4253], ["Si", 1.0, 0.5, 0.3834], ["Si", 0.1667, 0.8333, 0.3834], ["Si", 0.0, 0.0, 0.3834], ["Si", 0.1667, 0.3333, 0.3834], ["Si", 0.3333, 0.6667, 0.3834], ["Si", 0.3333, 0.1667, 0.3834], ["Si", 0.5, 0.5, 0.3834], ["Si", 0.6667, 0.8333, 0.3834], ["Si", 0.5, 1.0, 0.3834], ["Si", 0.6667, 0.3333, 0.3834], ["Si", 0.8333, 0.6667, 0.3834], ["Si", 0.8333, 0.1667, 0.3834], ["C", 0.1667, 0.6667, 0.3694], ["C", 0.3333, 0.0, 0.3694], ["C", 0.1667, 0.1667, 0.3694], ["C", 0.3333, 0.5, 0.3694], ["C", 0.5, 0.8333, 0.3694], ["C", 0.5, 0.3333, 0.3694], ["C", 0.6667, 0.6667, 0.3694], ["C", 0.8333, 0.0, 0.3694], ["C", 0.6667, 0.1667, 0.3694], ["C", 0.8333, 0.5, 0.3694], ["C", 0.0, 0.8333, 0.3694], ["C", 0.0, 0.3333, 0.3694], ["H", 0.1667, 0.6667, 0.3458], ["H", 0.3333, 0.0, 0.3458], ["H", 0.1667, 0.1667, 0.3458], ["H", 0.3333, 0.5, 0.3458], ["H", 0.5, 0.8333, 0.3458], ["H", 0.5, 0.3333, 0.3458], ["H", 0.6667, 0.6667, 0.3458], ["H", 0.8333, 0.0, 0.3458], ["H", 0.6667, 0.1667, 0.3458], ["H", 0.8333, 0.5, 0.3458], ["H", 0.0, 0.8333, 0.3458], ["H", 0.0, 0.3333, 0.3458], ["Si", 0.003, 0.502, 0.0005], ["Si", 0.1689, 0.8374, 0.0016], ["Si", 0.001, 0.9997, 0.0009], ["Si", 0.1654, 0.3288, 0.9982], ["Si", 0.3356, 0.6708, 0.9949], ["Si", 0.337, 0.1682, 0.001], ["Si", 0.5047, 0.5016, 0.9998], ["Si", 0.6704, 0.8355, 0.0006], ["Si", 0.503, 0.0035, 0.0011], ["Si", 0.672, 0.3344, 0.0007], ["Si", 0.8363, 0.6684, 0.0016], ["Si", 0.8348, 0.167, 0.0006], ["C", 0.1714, 0.6689, 0.0124], ["C", 0.3361, 0.0019, 0.0155], ["C", 0.1685, 0.1672, 0.0137], ["C", 0.3337, 0.5015, 0.0104], ["C", 0.5004, 0.8325, 0.0122], ["C", 0.5043, 0.3359, 0.0137], ["C", 0.668, 0.6676, 0.0145], ["C", 0.8354, 0.0019, 0.0145], ["C", 0.6692, 0.1675, 0.0148], ["C", 0.8367, 0.5023, 0.0145], ["C", 0.002, 0.8345, 0.0151], ["C", 0.0034, 0.3343, 0.0137], ["Si", 0.1682, 0.6669, 0.055], ["Si", 0.3338, 0.0004, 0.0563], ["Si", 0.1666, 0.1667, 0.0555], ["Si", 0.3329, 0.5007, 0.0543], ["Si", 0.4992, 0.8323, 0.0549], ["Si", 0.501, 0.3338, 0.0556], ["Si", 0.6667, 0.6666, 0.0558], ["Si", 0.8335, 0.0005, 0.0559], ["Si", 0.667, 0.1667, 0.0559], ["Si", 0.8338, 0.5004, 0.0559], ["Si", 0.0004, 0.8336, 0.0562], ["Si", 0.0008, 0.3332, 0.0554], ["C", 0.1667, 0.5, 0.0695], ["C", 0.3333, 0.8333, 0.0695], ["C", 0.1667, 1.0, 0.0695], ["C", 0.3333, 0.3333, 0.0695], ["C", 0.5, 0.6667, 0.0695], ["C", 0.5, 0.1667, 0.0695], ["C", 0.6667, 0.5, 0.0695], ["C", 0.8333, 0.8333, 0.0695], ["C", 0.6667, 1.0, 0.0695], ["C", 0.8333, 0.3333, 0.0695], ["C", 0.0, 0.6667, 0.0695], ["C", 0.0, 0.1667, 0.0695], ["Si", 0.1667, 0.5, 0.1114], ["Si", 0.3333, 0.8333, 0.1114], ["Si", 0.1667, 1.0, 0.1114], ["Si", 0.3333, 0.3333, 0.1114], ["Si", 0.5, 0.6667, 0.1114], ["Si", 0.5, 0.1667, 0.1114], ["Si", 0.6667, 0.5, 0.1114], ["Si", 0.8333, 0.8333, 0.1114], ["Si", 0.6667, 1.0, 0.1114], ["Si", 0.8333, 0.3333, 0.1114], ["Si", 0.0, 0.6667, 0.1114], ["Si", 0.0, 0.1667, 0.1114], ["C", 0.1667, 0.6667, 0.1253], ["C", 0.3333, 0.0, 0.1253], ["C", 0.1667, 0.1667, 0.1253], ["C", 0.3333, 0.5, 0.1253], ["C", 0.5, 0.8333, 0.1253], ["C", 0.5, 0.3333, 0.1253], ["C", 0.6667, 0.6667, 0.1253], ["C", 0.8333, 0.0, 0.1253], ["C", 0.6667, 0.1667, 0.1253], ["C", 0.8333, 0.5, 0.1253], ["C", 0.0, 0.8333, 0.1253], ["C", 0.0, 0.3333, 0.1253], ["Si", 0.1667, 0.6667, 0.1671], ["Si", 0.3333, 0.0, 0.1671], ["Si", 0.1667, 0.1667, 0.1671], ["Si", 0.3333, 0.5, 0.1671], ["Si", 0.5, 0.8333, 0.1671], ["Si", 0.5, 0.3333, 0.1671], ["Si", 0.6667, 0.6667, 0.1671], ["Si", 0.8333, 0.0, 0.1671], ["Si", 0.6667, 0.1667, 0.1671], ["Si", 0.8333, 0.5, 0.1671], ["Si", 0.0, 0.8333, 0.1671], ["Si", 0.0, 0.3333, 0.1671], ["C", 1.0, 0.5, 0.1809], ["C", 0.1667, 0.8333, 0.1809], ["C", 0.0, 0.0, 0.1809], ["C", 0.1667, 0.3333, 0.1809], ["C", 0.3333, 0.6667, 0.1809], ["C", 0.3333, 0.1667, 0.1809], ["C", 0.5, 0.5, 0.1809], ["C", 0.6667, 0.8333, 0.1809], ["C", 0.5, 1.0, 0.1809], ["C", 0.6667, 0.3333, 0.1809], ["C", 0.8333, 0.6667, 0.1809], ["C", 0.8333, 0.1667, 0.1809], ["Si", 1.0, 0.5, 0.2228], ["Si", 0.1667, 0.8333, 0.2228], ["Si", 0.0, 0.0, 0.2228], ["Si", 0.1667, 0.3333, 0.2228], ["Si", 0.3333, 0.6667, 0.2228], ["Si", 0.3333, 0.1667, 0.2228], ["Si", 0.5, 0.5, 0.2228], ["Si", 0.6667, 0.8333, 0.2228], ["Si", 0.5, 1.0, 0.2228], ["Si", 0.6667, 0.3333, 0.2228], ["Si", 0.8333, 0.6667, 0.2228], ["Si", 0.8333, 0.1667, 0.2228], ["C", 0.1667, 0.6667, 0.2367], ["C", 0.3333, 0.0, 0.2367], ["C", 0.1667, 0.1667, 0.2367], ["C", 0.3333, 0.5, 0.2367], ["C", 0.5, 0.8333, 0.2367], ["C", 0.5, 0.3333, 0.2367], ["C", 0.6667, 0.6667, 0.2367], ["C", 0.8333, 0.0, 0.2367], ["C", 0.6667, 0.1667, 0.2367], ["C", 0.8333, 0.5, 0.2367], ["C", 0.0, 0.8333, 0.2367], ["C", 0.0, 0.3333, 0.2367], ["H", 0.1667, 0.6667, 0.2604], ["H", 0.3333, 0.0, 0.2604], ["H", 0.1667, 0.1667, 0.2604], ["H", 0.3333, 0.5, 0.2604], ["H", 0.5, 0.8333, 0.2604], ["H", 0.5, 0.3333, 0.2604], ["H", 0.6667, 0.6667, 0.2604], ["H", 0.8333, 0.0, 0.2604], ["H", 0.6667, 0.1667, 0.2604], ["H", 0.8333, 0.5, 0.2604], ["H", 0.0, 0.8333, 0.2604], ["H", 0.0, 0.3333, 0.2604], ["Si", 0.7625, 0.2607, 0.6622], ["O", 0.8471, 0.2415, 0.7785], ["O", 0.9145, 0.1621, 0.8454], ["O", 0.4838, 0.253, 0.7015], ["Si", 0.1113, 0.0176, 0.8985], ["O", 0.5139, 0.5382, 0.7521], ["O", 0.4969, 0.2115, 0.7953], ["Ti", 0.8692, 0.5278, 0.8513], ["Si", 0.665, 0.6708, 0.7622], ["O", 0.6916, 0.3406, 0.7452], ["O", 0.9845, 0.9833, 0.9649], ["O", 0.2653, 0.1925, 0.767], ["O", 0.1563, 0.3578, 0.6395], ["O", 0.4363, 0.5619, 0.6988], ["O", 0.409, 0.0642, 0.7475], ["O", 0.4312, 0.4037, 0.8242], ["Ti", 0.3172, 0.1828, 0.6802], ["O", 0.3317, 0.8715, 0.9173], ["O", 0.9965, 0.1124, 0.7542], ["O", 0.4951, 0.0092, 0.9652], ["O", 0.0405, 0.351, 0.9137], ["O", 0.6105, 0.867, 0.6969], ["O", 0.3359, 0.1606, 0.6411], ["O", 0.9755, 0.9862, 0.6429], ["O", 0.698, 0.8308, 0.7501], ["O", 0.1102, 0.1653, 0.9057], ["Ti", 0.8038, 0.0656, 0.7697], ["O", 0.9969, 0.4943, 0.9643], ["Ti", 0.1041, 0.2672, 0.8333], ["O", 0.663, 0.9272, 0.8624], ["O", 0.4666, 0.7428, 0.9], ["O", 0.6856, 0.1771, 0.692], ["O", 0.1925, 0.6112, 0.9016], ["Ti", 0.83, 0.8421, 0.6644], ["Ti", 0.5356, 0.3095, 0.829], ["O", 0.9654, 0.8673, 0.7893], ["Si", 0.3494, 0.1048, 0.7765], ["O", 0.3235, 0.4338, 0.9174], ["Ti", 0.3361, 0.0011, 0.9476], ["O", 0.7565, 0.9763, 0.8053], ["O", 0.3607, 0.6763, 0.6421], ["Si", 0.6381, 0.3023, 0.896], ["O", 0.1835, 0.5258, 0.6862], ["Si", 0.159, 0.2593, 0.764], ["O", 0.4416, 0.6893, 0.8405], ["O", 0.4125, 0.1639, 0.8527], ["O", 0.9878, 0.7104, 0.8291], ["Si", 0.4898, 0.8118, 0.8663], ["O", 0.6872, 0.8368, 0.9645], ["O", 0.698, 0.3368, 0.9649], ["Si", 0.8023, 0.9914, 0.8403], ["Si", 0.388, 0.5476, 0.7327], ["Si", 0.3308, 0.7216, 0.9216], ["O", 0.9498, 0.8923, 0.9087], ["Ti", 0.5344, 0.5958, 0.8286], ["O", 0.0317, 0.6544, 0.6964], ["Ti", 0.5182, 0.5171, 0.9245], ["O", 0.8776, 0.6334, 0.8829], ["O", 0.6353, 0.0191, 0.7452], ["O", 0.8357, 0.1767, 0.9643], ["O", 0.6407, 0.6144, 0.8597], ["O", 0.356, 0.8537, 0.6904], ["Si", 0.027, 0.5009, 0.693], ["O", 0.6639, 0.3078, 0.6422], ["Ti", 0.3599, 0.0168, 0.8792], ["Ti", 0.8782, 0.6522, 0.7941], ["O", 0.6724, 0.6732, 0.7979], ["O", 0.84, 0.6837, 0.9652], ["Ti", 0.9623, 0.8805, 0.742], ["O", 0.5065, 0.9854, 0.6411], ["O", 0.7951, 0.3506, 0.9091], ["O", 0.967, 0.407, 0.7234], ["O", 0.6654, 0.8357, 0.6428], ["O", 0.1623, 0.8206, 0.6435], ["Ti", 0.57, 0.1819, 0.7238], ["O", 0.5301, 0.1321, 0.9007], ["O", 0.2372, 0.406, 0.7433], ["O", 0.9126, 0.4138, 0.6665], ["O", 0.1337, 0.1201, 0.8282], ["O", 0.5659, 0.393, 0.9095], ["O", 0.3371, 0.6787, 0.9569], ["O", 0.2624, 0.0543, 0.9137], ["O", 0.8125, 0.1665, 0.6415], ["Ti", 0.8343, 0.828, 0.9461], ["O", 0.9898, 0.4643, 0.8612], ["Ti", 0.8504, 0.337, 0.9461], ["O", 0.6892, 0.7005, 0.9148], ["Ti", 0.483, 0.8407, 0.6658], ["O", 0.1046, 0.8644, 0.738], ["O", 0.1518, 0.3047, 0.962], ["Ti", 0.1768, 0.8309, 0.6844], ["O", 0.5194, 0.5075, 0.9635], ["O", 0.1796, 0.8552, 0.9657], ["O", 0.8842, 0.8598, 0.702], ["O", 0.4209, 0.7149, 0.7414], ["O", 0.68, 0.3526, 0.8613], ["Si", 0.575, 0.856, 0.7316], ["Ti", 0.0891, 0.9311, 0.8222], ["O", 0.8744, 0.8911, 0.8487], ["Ti", 0.8737, 0.3998, 0.7565], ["O", 0.1458, 0.9561, 0.8678], ["Si", 0.1039, 0.4596, 0.8844], ["O", 0.4586, 0.4813, 0.6426], ["O", 0.9692, 0.5695, 0.7763], ["O", 0.8107, 0.6707, 0.7524], ["O", 0.7483, 0.4829, 0.8153], ["O", 0.1872, 0.002, 0.6906], ["O", 0.1283, 0.322, 0.7944], ["O", 0.1897, 0.4048, 0.863], ["O", 0.3973, 0.8901, 0.8598], ["Si", 0.1603, 0.3077, 0.9263], ["O", 0.2386, 0.2903, 0.6876], ["Ti", 0.3011, 0.4626, 0.6682], ["Ti", 0.8029, 0.7492, 0.8806], ["O", 0.3427, 0.1633, 0.9653], ["O", 0.8274, 0.6903, 0.6441], ["O", 0.246, 0.9748, 0.7996]]}, "definitions": "The barrier for holes is the channel's valence edge less the insulator's, and that for electrons is the insulator's conduction edge less the channel's. By our own rule, the glass's valence edge passes over one filled level for every 20 anions, which in oxides usually puts it 0.2 to 0.7 eV under the highest, and with nitrogen can put it further. Its conduction edge passes over up to as many empty levels that are spread over fewer than ten atoms.", "notes_on_the_results": {"known_limit": "Against 12 measured cases on GaN and SiC, ten of this method's conduction edges were within about 0.8 eV, as often high as low. MgO's was about 3 eV too low, and that of an oxide of Al and Ti 1.5 eV too high. So a change in the barrier for electrons between insulators was no better than predicting none. "}, "run_times": ["r²SCAN and HSE06 on the channel's crystal (8 atoms): 8 s on 16 vCPUs (Intel Xeon).", "melt, quench and vibrations of the glass with PET-MAD, 6 runs (105 atoms): 3,016 to 3,149 s each on 4 vCPUs (AMD EPYC).", "r²SCAN relaxation of the glass in the DFT code, 6 runs (105 atoms): 225 to 812 s each on 16 vCPUs (AMD EPYC, Intel Xeon).", "levels of the glass in the DFT code, once with HSE06 and twice with dielectric-dependent PBE0, 6 runs (105 atoms): 251 to 456 s each on 16 vCPUs (AMD EPYC, Intel Xeon).", "melt and quench of the insulator on the channel with PET-MAD, 10 runs (285 atoms): 754 to 2,300 s each on 16 vCPUs (AMD EPYC, Intel Xeon).", "r²SCAN relaxation of the stack in the DFT code, 10 runs (381 atoms): 159 to 376 s each on 16 vCPUs (AMD EPYC, Intel Xeon)."]}